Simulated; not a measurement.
{"formula": "Nb6SbTe", "space_group": "Pm-3", "property": "optical response and colour of a metal", "method": {"name": "r²SCAN", "program": "dft", "known_error": "In our tests on 21 metals, its reflectance near 633 nm missed the measured one by 4 percentage points in the median, but by 19 to 28 in copper, TiN and AuAl₂, and in an earlier test by 38 in VN."}, "notes": ["The spectrum is that of independent particles, without local fields or spin–orbit coupling. The free electrons' damping isn't calculated, but taken as 0.1 eV. The transitions between bands are smeared by 0.1 eV, and their lifetimes, which would smooth peaks and dips, are left out.", "A reflectance is a flat surface's at normal incidence, and the colour is that of its mirror reflection in daylight. They and ε are means over polarisations. The film is free-standing and has that mean ε, and the sunlight is AM1.5G. The sphere is far smaller than the wavelength, and a value for a range is a mean over photon energy. The dip is the lowest clear local minimum from 390 to 750 nm, and its place is only rough.", "The lowest plasmon is taken as the first energy at which ε₁ rises through zero with an ε₂ under 2, or under 5 if that zero is sharp. The strongest peak of energy loss can lie far higher. Over 8 eV ε₁ often grazes zero, so the plasmon can be many eV wide, and another zero could have counted. Its energy hasn't been tested against measurement."], "structure": {"cell": {"a": 5.272}, "sites": [["Nb", "6f", 0.2501, 0, 0.5], ["Sb", "1a", 0, 0, 0], ["Te", "1b", 0.5, 0.5, 0.5]], "relaxed_in": "r²SCAN", "starting_structure": "a guess, made by putting other elements into another crystal's structure, and relaxing or resizing it with learned potentials"}, "values": {"unscreened_plasma_energy_of_free_electrons_eV": 3.52, "lowest_plasmon_eV": 20.57, "interband_onset_eV": null, "reflectance_percent": {"450 nm": 57, "550 nm": 61, "633 nm": 60, "650 nm": 59}, "permittivity_at_633_nm": {"ε1": 7.6, "ε2": 36}, "dip_in_reflectance": {"wavelength_nm": 440, "reflectance_percent": 56}, "interband_ε2": {"0.5 eV": 46, "0.75 eV": 47, "1 eV": 40, "1.25 eV": 39, "1.5 eV": 40, "2 eV": 36, "3 eV": 24, "5 eV": 8.9}, "colour_CIELAB": {"L*": 82, "a*": -2, "b*": 3, "C*": 4}, "sunlight_absorbed_by_an_opaque_piece_percent": 39, "daylight_through_a_10_nm_film_percent": 12, "absorption_of_a_small_sphere_in_water_um2_per_um3": {"400 to 700 nm": 9.2, "700 to 1350 nm": 3.2}, "mean_interband_ε2_from_800_to_2500_nm": 43}, "ground_state": {"method": "r²SCAN", "program": "dft", "energy_above_hull_meV_per_atom": 1, "magnetic_order": "none"}, "notes_on_the_results": {"notes": ["The mean ε₁ first rises through zero at 0.55 eV, but with an ε₂ of 53 that is too damped to count as a plasmon. The lowest zero that is sharp, or has little loss, is the plasmon at 20.57 eV.", "The mean ε₂ of the transitions between bands is already over 1 at 0.3 eV, the lowest energy that is looked at, so no onset is given. A clear window, in which it stays under 1 just above the plasmon, is looked for only where the plasmon lies under 5 eV.", "The absorption of a small sphere of it in water has no strong, clear peak between 0.5 and 5 eV, but rises to 60 μm² per μm³ by 5 eV. The sphere's plasmon needs ε₁ near −3.5 and a small ε₂."]}, "run_times": {"this_property": ["r²SCAN single point with independent-particle optics (8 atoms, 432 k-points, 74 empty bands, k·p interpolation between the k-points): 9.6 min on 4 vCPUs (AMD EPYC)."]}}